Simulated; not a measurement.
{"property": "capture of carriers at a defect's level", "host": "Hf₀.₅Zr₀.₅O₂ in hafnia's polar orthorhombic form, with Hf and Zr in alternate (001) planes", "formula": "HfZrO4", "space_group": "Pc", "defect": "C on a site of O next to Si on a site of Hf", "symbol": "C_O–Si_Hf", "level": "(-1/-2)", "lies_on": "site 3 of O's 4 kinds (2 Hf and 2 Zr at a mean 2.19 Å in the crystal)", "method": "Every value is calculated by DFT, and not measured, in our plane-wave PAW DFT code. Each is under its method's name: the screened hybrid HSE06; DD-r²SCAN, which is r²SCAN with a share of 1/ε∞ = 0.205 of unscreened exact exchange; the middle-range hybrid HISS; or plain r²SCAN, whose gap is too narrow. The cell has 144 sites, on r²SCAN's lattice, with one mean-value k-point and smooth cutoffs centred on 510 eV (HSE06 and HISS) and 540 eV (DD-r²SCAN and r²SCAN). Each charge's start came from a search of many sites, shapes and spins in r²SCAN and HSE06, on an earlier build. HSE06 relaxed those starts. To find two states that a downhill path joins, one charge's structure is then given the other charge and relaxed. Each method relaxed both states at those spins, and followed each along the line through the minima, with closed shells kept unpolarised. Lower electronic states were searched for at both minima's structures, and not at the other points. The points take a looser SCF tolerance than the default, which moved a test's energy by under 0.2 meV. Where the carrier leaves its orbital on the defect, the difference of the two curves is extended as a straight line. Levels have Kumagai and Oba's correction (Phys. Rev. B 89, 195205), and count from that method's own band edges. The ions beyond the cell are added, as a second vibration that a point charge displaces, to the relaxation energies, Huang–Rhys factors, light, barriers and cross-sections. Cross-sections follow Alkauskas, Yan and Van de Walle (Phys. Rev. B 90, 075202), on each method's anharmonic curves. All take HSE06's electron–phonon coupling with the bands within 26 meV of the edge, uncorrected for the cell's charge, and a point charge's Sommerfeld factor at HSE06's harmonic mean mass. That analysis is by our own code. There is no spin–orbit coupling, dispersion term, vibrational entropy or narrowing of the gap by vibrations.", "lab_check": {"result": "This kind missed most of the marks that were set before it was compared with measurements. Only its levels passed. The figures are HSE06's, mostly for Si, Ge and GaN, and no gate oxide or silicon nitride was checked.", "levels": "Passed in HSE06 and DD-r²SCAN, and missed in the other two. 55 of 57 were found, and missed by 0.13 eV on average (10% of the gap), and by up to 0.67. DD-r²SCAN's missed by 0.13, HISS's by 0.18 and r²SCAN's by 0.28. Differences within a host missed by 0.14 eV, which is 90% of their mean size, though those over 0.2 eV had the right sign in 93% of pairs. The only three in oxides (Ga₂O₃ and ZnO) were all about 0.4 eV too shallow (34 to 71% of their depth). HSE06's gaps of GaN and AlN are 8% too narrow, and the other hybrids' 5 to 16% too wide. Oxides' gaps may be further off.", "relaxation_energies": "Missed. 20 were too large by 0.17 eV on average (53% of the measured mean), as an offset and not a factor, and the other hybrids' were larger still. In GaN about 0.07 eV of that comes from how the measured ones are defined. Changes within a host were good to 28%, and those over 0.1 eV had the right sign in 96% of pairs. Ten phonon energies were 37% too low, largely as they leave out the ions beyond the cell.", "light": "Missed. All 16 energies were too low, by 0.45 eV on average (17%; DD-r²SCAN's missed by 12% and HISS's by 11%) and by up to 1.3 in ZnO, though changes over 0.2 eV within a host all had the right sign. Ten widths in GaN were within 11% on average, but their order was unreliable.", "cross_sections": "Missed badly. 30 of 44 got a value. The 16 that release under three times their relaxation energy were off by a median factor of 10, and by up to 10⁵. The other 14 were off by a median factor of about 6,000, and by up to 10¹⁰ or more, nearly all too low, as were all 7 at attractive centres.", "barriers": "Missed. The cross-sections' own had a value for only 11, which missed by 0.02 eV on average, or as much as their size. Of the 16 classical barriers on the curves, 8 were under 0.1 eV, and the rest were 0.12 to 2.3 eV. So a high barrier or a small cross-section here doesn't show that the real capture is slow."}, "known_error": "A random sample, of 69 levels of 25 defects, was repeated in HSE06 in a cell about twice as large, at one k-point. In gaps over 2 eV the levels moved by 0.3% of the gap on average, the relaxation energies by 1.5% of their mean and the barriers by 5% of theirs. In narrower gaps those were 1.3%, 7% and 27%, the last mostly in a few cases. Cross-sections typically moved under twofold, but at worst by over 10⁵ (in Ge). By the later, fuller set of those repeats, about one in nine distances between the minima, and one in seven Huang–Rhys factors, moved by 10% or more. Searching 26 crossings in all coordinates changed their barriers by about 20% of their mean, and lowered 5 by over 0.1 eV. In a small cell, VASP's HSE06 repeated 172 sums of the two relaxation energies to 0.3% of their mean in the wider gaps, and to 0.5% in the narrower. In one more it ended in another electronic state, and was 55% higher. A barrier that rests on an extended curve is rough. Searching 61 defects again, with three times the random moves, found a lower state at 7 of their 183 stable charges (4%).", "definitions": "Q is the mass-weighted distance along the straight line from the higher charge's minimum (x = 0) to the lower's (x = 1). A charge's relaxation energy is its energy at the other's structure above its own minimum. Its phonon energy is from the cell's curvature along Q about that minimum, and its Huang–Rhys factor counts the phonons in its relaxation. A barrier on the curves is the least classical energy at which the two states meet, with the carrier at its band's edge. Tunnelling or a crossing off the line can make a real activation energy far lower, and a repulsive centre's field adds to it. Marcus's is (released − λ)²/4λ, for the mean relaxation energy λ, where the two are within twofold. A capture is inverted if it releases more than the final charge's relaxation energy. Light's energies are vertical ones, between the level and that band's edge. They're given where they lie in the gap and both charges keep the carrier on the defect, and don't show that it glows. A width is at half height, for a Gaussian. It takes one vibration along the line for all those in the cell, and so is narrower than they would give wherever soft and stiff ones both take part. A cross-section is for direct capture by many phonons alone, into one final structure, and is the coefficient over √(3kT/m), with the density-of-states mass. It leaves out capture through excited or hydrogen-like states, other vibrations, Auger capture and light, so a real one can be far larger. The carrier is taken to be in its band, though many oxides trap holes by themselves. A host's atom between the sites, with an empty site beside it, has sometimes just swung aside by about 1 Å, with its bonds whole. A small v is a vacancy.", "notes_with_values_in_HSE06_unless_they_name_another_method": ["In this host HSE06 traps a hole with no defect, about 0.35 eV from its band's edge. So a defect binds one only by as much as its level is deeper than that.", "Some of these results are doubtful; see the notes after them."], "band_gap_eV": {"HSE06": 5.62, "DD-r²SCAN": 6.33, "HISS": 6.49, "r²SCAN": 4.47}, "level_above_valence_band_eV": {"HSE06": 3.16, "DD-r²SCAN": 3.63, "HISS": 3.9, "r²SCAN": 2.45}, "distance_between_the_minima_u½Å": {"HSE06": 2.22, "DD-r²SCAN": 2.22, "HISS": 2.23, "r²SCAN": 2.16}, "longest_move_of_an_atom_Å": {"HSE06": 0.13, "DD-r²SCAN": 0.13, "HISS": 0.12, "r²SCAN": 0.13}, "part_of_each_relaxation_energy_from_ions_beyond_the_cell_eV": 0.29, "states": [{"charge": -1, "net_spin_μB": 1, "structure_in_HSE06": "One Si lies 0.66 Å from a 7-fold site of Hf, with 3 O at 1.66 to 1.69 Å and 1 C at 1.84 Å. One C lies 0.49 Å from a 4-fold site of O, with 1 Si at 1.84 Å, 2 Zr at 2.29 to 2.41 Å, 1 Hf at 2.38 Å and 6 O at 2.44 to 2.95 Å. Those two atoms are 1.84 Å apart.", "relaxation_energy_eV": {"HSE06": 1.02, "DD-r²SCAN": 1.04, "HISS": 1.09, "r²SCAN": 0.94}, "phonon_energy_meV": {"HSE06": 35, "DD-r²SCAN": 36, "HISS": 37, "r²SCAN": 34}, "Huang_Rhys_factor": {"HSE06": 24.0, "DD-r²SCAN": 25.0, "HISS": 26.0, "r²SCAN": 23.0}}, {"charge": -2, "net_spin_μB": 0, "structure_in_HSE06": "One Si lies 0.69 Å from a 7-fold site of Hf, with 3 O at 1.68 to 1.70 Å and 1 C at 1.82 Å. One C lies 0.43 Å from a 4-fold site of O, with 1 Si at 1.82 Å, 2 Zr at 2.16 to 2.24 Å, 1 Hf at 2.30 Å and 3 O at 2.51 to 2.79 Å. Those two atoms are 1.82 Å apart.", "relaxation_energy_eV": {"HSE06": 1.03, "DD-r²SCAN": 1.05, "HISS": 1.1, "r²SCAN": 0.95}, "phonon_energy_meV": {"HSE06": 36, "DD-r²SCAN": 37, "HISS": 38, "r²SCAN": 36}, "Huang_Rhys_factor": {"HSE06": 24.0, "DD-r²SCAN": 24.0, "HISS": 25.0, "r²SCAN": 22.0}}], "electron_capture": {"reaction": "C_O–Si_Hf(-1) + e⁻ → C_O–Si_Hf(-2)", "centre": "repulsive", "energy_released_eV": {"HSE06": 2.46, "DD-r²SCAN": 2.7, "HISS": 2.6, "r²SCAN": 2.01}, "Marcus's_barrier_eV": {"HSE06": 0.5, "DD-r²SCAN": 0.65, "HISS": 0.51, "r²SCAN": 0.3}, "emitted_light_eV": {"HSE06": 1.43, "DD-r²SCAN": 1.65, "HISS": 1.5, "r²SCAN": 1.06}, "its_width_at_0_K_eV": {"HSE06": 0.52, "DD-r²SCAN": 0.53, "HISS": 0.54, "r²SCAN": 0.5}, "absorbed_light_that_frees_the_carrier_eV": {"HSE06": 3.48, "DD-r²SCAN": 3.74, "HISS": 3.69, "r²SCAN": 2.96}, "doubts_on_the_cross_section": "The coupling along the line is very weak, as it is where symmetry forbids it, so other vibrations, or a band just past the edge, may carry the capture.", "direct_multiphonon_cross_section_at_300_K_cm²": {"HSE06": 1.7e-23, "DD-r²SCAN": "under 1e-24", "HISS": 1.2e-23, "r²SCAN": 1.4e-21}, "in_HSE06": {"coupling_eV_per_u½Å": 0.0026, "coupling_taken_at": "C_O–Si_Hf(-2)", "Sommerfeld_factor_at_300_K": 0.015, "coefficient_at_300_K_cm³_per_s": 1.4e-16, "cross_section_cm²": {"150 K": "under 1e-24", "450 K": 2e-22}, "its_activation_energy_near_300_K_eV": 0.15}}, "hole_capture": {"reaction": "C_O–Si_Hf(-2) + h⁺ → C_O–Si_Hf(-1)", "centre": "attractive", "energy_released_eV": {"HSE06": 3.16, "DD-r²SCAN": 3.63, "HISS": 3.9, "r²SCAN": 2.45}, "Marcus's_barrier_eV": {"HSE06": 1.12, "DD-r²SCAN": 1.59, "HISS": 1.78, "r²SCAN": 0.59}, "emitted_light_eV": {"HSE06": 2.14, "DD-r²SCAN": 2.59, "HISS": 2.8, "r²SCAN": 1.51}, "its_width_at_0_K_eV": {"HSE06": 0.52, "DD-r²SCAN": 0.53, "HISS": 0.54, "r²SCAN": 0.5}, "absorbed_light_that_frees_the_carrier_eV": {"HSE06": 4.19, "DD-r²SCAN": 4.68, "HISS": 5.0, "r²SCAN": 3.41}, "doubts_on_the_cross_section": "In HSE06 the capture releases over three times its relaxation energy, where one vibration gives far too little, and other routes usually take over. The coupling along the line is very weak, as it is where symmetry forbids it, so other vibrations, or a band just past the edge, may carry the capture. An attractive centre often captures much faster through its hydrogen-like states.", "direct_multiphonon_cross_section_at_300_K_cm²": {"HSE06": "under 1e-24", "DD-r²SCAN": "under 1e-24", "HISS": "under 1e-24", "r²SCAN": 4e-23}, "in_HSE06": {"coupling_eV_per_u½Å": 0.0003, "coupling_taken_at": "C_O–Si_Hf(-1)", "Sommerfeld_factor_at_300_K": 18.0}}, "agreement_between_methods": {"the_level_lies": {"in the gap's upper half": "HSE06, DD-r²SCAN, HISS and r²SCAN"}, "the_lower_barrier_on_the_curves_is": {"the electron's": "HSE06, DD-r²SCAN, HISS and r²SCAN"}, "the_electron's_capture_is": {"inverted": "HSE06, DD-r²SCAN, HISS and r²SCAN"}, "the_hole's_capture_is": {"inverted": "HSE06, DD-r²SCAN, HISS and r²SCAN"}, "range_of_λ_among_the_hybrids_as_percent_of_its_mean": 7}, "atoms_in_HSE06": {"orbital_that_takes_the_carrier": "By Löwdin's projections at x = 0.5 and one k-point, which can make like atoms differ, it has 54% on C1 (mostly p), 13% on Zr2 (mostly d) and 9% on Zr1 (mostly d), and 2% on the half of the atoms that is furthest from the defect.", "bonds_and_near_distances_that_change_most_Å_from_-1_to_-2": ["Zr2–C1 2.407 → 2.238", "Zr1–O7 2.265 → 2.406", "Zr1–C1 2.286 → 2.159", "Zr3–O3 3.042 → 2.928", "Zr2–O6 2.036 → 2.124", "Hf1–C1 2.375 → 2.298"], "columns": "atom | place at x = 0, in Å from the defect's middle | move to x = 1, in Å | moments at x = 0 and 1, in μB | Bader charges likewise", "nearest_atoms": ["Si1 | -0.23 -0.79 0.41 | 0.05 0.02 -0.07 | 0.04 0.00 | 3.14 3.12", "C1 | 0.23 0.79 -0.41 | 0.07 -0.01 -0.08 | 0.56 0.00 | -1.80 -2.18", "O1 | -1.41 -1.81 -0.17 | 0.00 0.03 -0.03 | 0.00 0.00 | -1.56 -1.55", "O2 | -0.04 -1.24 2.02 | 0.02 0.01 -0.05 | 0.00 0.00 | -1.56 -1.55", "O3 | 1.14 -1.48 -0.29 | -0.01 -0.12 -0.05 | 0.05 0.00 | -1.52 -1.53", "Zr1 | -0.94 2.03 -1.93 | 0.06 -0.04 0.10 | 0.07 0.00 | 2.66 2.59", "Hf1 | 1.99 2.04 0.59 | -0.04 -0.04 -0.04 | 0.02 0.00 | 2.69 2.67", "Zr2 | 1.69 -0.26 -2.02 | -0.04 0.04 0.04 | 0.12 0.00 | 2.66 2.59", "O5 | -2.43 0.95 -0.87 | -0.02 0.01 0.01 | 0.02 0.00 | -1.31 -1.31", "Zr3 | -0.89 -2.95 -2.02 | 0.01 0.01 0.01 | 0.00 0.00 | 2.74 2.73", "O6 | 2.58 -1.94 -2.73 | 0.01 -0.03 0.01 | 0.01 0.00 | -1.36 -1.38", "O7 | -2.70 3.15 -2.82 | -0.01 0.03 -0.03 | 0.00 0.00 | -1.36 -1.36"]}, "curves_in_HSE06": {"columns": "x | Q in u½Å | the cell's energy in eV above its own minimum, of C_O–Si_Hf(-1) | of C_O–Si_Hf(-2). Brackets mark a point that the curve leaves out, as one charge's electrons are changing their state there or before it, and a dash one that wasn't obtained.", "points": ["-1.90 | -4.22 | 2.600 | (5.577)", "-1.40 | -3.10 | 1.400 | 3.950", "-0.91 | -2.02 | 0.599 | 2.587", "-0.44 | -0.97 | 0.139 | 1.501", "0.00 | 0.00 | 0.000 | 0.741", "0.25 | 0.55 | 0.045 | 0.423", "0.50 | 1.11 | 0.182 | 0.190", "0.75 | 1.66 | 0.410 | 0.048", "1.00 | 2.22 | 0.732 | 0.000", "1.43 | 3.16 | 1.499 | 0.147", "1.86 | 4.12 | 2.557 | 0.611", "2.29 | 5.07 | 3.875 | 1.413", "2.73 | 6.04 | (5.427) | 2.616"]}, "host_crystal": {"primitive_cell_Å": ["0.0000 5.0511 0.0000", "-0.0077 0.0000 5.0781", "5.2654 0.0000 -0.0080"], "supercell_matrix": [[-2, 1, -1], [1, -2, -1], [-1, -2, 1]], "nearest_image_Å": 12.5, "means_over_directions_in_r²SCAN": {"optical_permittivity": 4.88, "static_permittivity": 23.6, "mean_longitudinal_optical_phonon_meV": 83}, "masses_of_one_band_and_valley_in_HSE06": {"electron": {"density_of_states": 1.8, "harmonic_mean": 1.8}, "hole": {"density_of_states": 2.5, "harmonic_mean": 1.7}}}, "notes_on_the_results": {"notes_with_values_in_HSE06_unless_they_name_another_method": ["This C_O–Si_Hf(-1) lies 0.16 eV above the lowest that was found at that charge, which lies on site 4 of O's 4 kinds (2 Hf and 2 Zr at a mean 2.19 Å in the crystal). The level between the two charges' lowest states, which needs a change of site, is at 3.33 eV from the valence band's edge.", "C_O–Si_Hf(-1) is never the lowest charge (a negative U), by at least 0.19 eV: +1 and -2 are equal at 3.51 eV from the valence band's edge, though their lowest states and its own aren't all on one kind of site."]}, "run_times": ["HSE06 relaxation and search for lower electronic states in our DFT code, 4 runs (144 atoms): 30 to 43 s each on one H100.", "HSE06 in our DFT code: both charges' relaxations, the points of both curves, and the searches for lower electronic states (144 atoms): 254 s on one H100.", "HSE06 relaxation of the perfect supercell, and band edges in the primitive cell, in our DFT code (144 atoms): 24 s on one H200.", "HSE06 electron–phonon couplings with the band edges in our DFT code (144 atoms): 147 s on one H100.", "DD-r²SCAN in our DFT code: both charges' relaxations, the points of both curves, and the searches for lower electronic states (144 atoms): 317 s on one H100.", "DD-r²SCAN relaxation of the perfect supercell, and band edges in the primitive cell, in our DFT code (144 atoms): 24 s on one H200.", "HISS in our DFT code: both charges' relaxations, the points of both curves, and the searches for lower electronic states (144 atoms): 390 s on one H100.", "HISS relaxation of the perfect supercell, and band edges in the primitive cell, in our DFT code (144 atoms): 34 s on one H200.", "r²SCAN in our DFT code: both charges' relaxations, the points of both curves, and the searches for lower electronic states (144 atoms): 1,016 s on 32 vCPUs (Intel Xeon 6975P-C).", "r²SCAN relaxation of the perfect supercell, and band edges in the primitive cell, in our DFT code (144 atoms): 17 s on 32 vCPUs (AMD EPYC)."]}